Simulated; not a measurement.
{"formula": "Au7P10I", "space_group": "P-62m", "property": "electric field gradients and quadrupole couplings", "method": {"name": "r²SCAN", "program": "dft", "known_error": "These runs use's own PAW data, which differ from the ground state's."}, "notes": ["The gradients are for atoms at rest. Vzz is the tensor's principal value of largest size. A coupling is the size of eQVzz/h, for the isotope's tabulated quadrupole moment Q (Stone, IAEA, INDC(NDS)-0833, 2021). A site's number counts its element's sites in the structure's order.", "Spin–orbit coupling is left out, which can move the gradients at and beside Au and I. In our tests it moved some heavy elements' by next to nothing, and Bi's in Bi₂Se₃ by over half.", "The remaining notes are on the crystal's structure and ground state.", "A real form can lie above another if it is made at high pressure or temperature. DFT can also misrank two forms, as r²SCAN puts rutile above anatase, and hcp Co above bcc."], "caution": "The crystal's structure or ground state is in some doubt; see the notes after the results.", "structure": {"cell": {"a": 6.224, "c": 11.288}, "sites": [["Au", "2c", "1/3", "2/3", 0], ["Au", "2e", 0, 0, 0.2711], ["Au", "3g", 0.448, 0, 0.5], ["P", "4h", "1/3", "2/3", 0.2058], ["P", "6i", 0.3749, 0, 0.2967], ["I", "1a", 0, 0, 0]], "relaxed_in": "r²SCAN", "starting_structure": "a calculated one from the Materials Project"}, "values": {"sites": {"Au1": {"Vzz_1e21_V_per_m2": -53.0, "asymmetry": 0.0, "Vzz_axis": "along c (towards a neighbouring P)", "isotope": "197Au", "quadrupole_coupling_size_MHz": 701, "highest_NQR_line_MHz": 350}, "Au2": {"Vzz_1e21_V_per_m2": 42.4, "asymmetry": 0.0, "Vzz_axis": "along c", "isotope": "197Au", "quadrupole_coupling_size_MHz": 561, "highest_NQR_line_MHz": 281}, "Au3": {"Vzz_1e21_V_per_m2": -53.4, "asymmetry": 0.04, "Vzz_axis": "along c (towards a neighbouring P)", "isotope": "197Au", "quadrupole_coupling_size_MHz": 706, "highest_NQR_line_MHz": 353}, "P1": {"Vzz_1e21_V_per_m2": -6.62, "asymmetry": 0.0}, "P2": {"Vzz_1e21_V_per_m2": -8.94, "asymmetry": 0.66}, "I": {"Vzz_1e21_V_per_m2": 14.0, "asymmetry": 0.0, "isotope": "127I", "quadrupole_coupling_size_MHz": 232, "highest_NQR_line_MHz": 69.7}}}, "ground_state": {"method": "r²SCAN", "program": "dft", "energy_above_hull_meV_per_atom": 15, "magnetic_order": "none"}, "notes_on_the_results": {"notes": ["By Löwdin's projections in the DFT code, Au1's d orbitals hold 9.69 electrons, and dxy + dx²−y² − (dxz + dyz)/2 − dz² is +0.21, with z along the axis of Vzz; Au2's d orbitals hold 9.65 electrons, and dxy + dx²−y² − (dxz + dyz)/2 − dz² is −0.12, with z along the axis of Vzz; Au3's d orbitals hold 9.68 electrons, and dxy + dx²−y² − (dxz + dyz)/2 − dz² is +0.20, with z along the axis of Vzz. These counts move charge from anions to cations, so they compare only between sites with like neighbours, and to about 0.03 electron. A positive imbalance makes Vzz more positive, but uneven p orbitals, which aren't counted, often outweigh it.", "The gradient at Au1, Au2 and Au3 is less sure than the known error says. Those of linear gold(I) were 11 to 38% too small, and those of square-planar gold(III) up to 1.9 mm/s off, most of all where the measured one is near zero.", "The remaining notes are on the crystal's structure and ground state.", "The crystal lies 15 meV per atom above another structure of this formula, a measured one (COD 2105398) in space group P-31m.", "In our tests on compounds of Rh, Ir, Pd, Pt or Au with oxygen or a halogen, so narrow a gap in r²SCAN was typically 45 to 65% narrower than HSE06's, which may itself be too wide."]}, "run_times": {"this_property": ["r²SCAN single point with electric field gradients (18 atoms, 144 k-points): 22 s on 4 vCPUs (Intel Xeon).", "r²SCAN single point (18 atoms, 144 k-points): 42 s on 4 vCPUs (AMD EPYC).", "Together these used 4.3 vCPU-minutes."]}}